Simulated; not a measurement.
{"property": "how strain changes a point defect's energies", "host": "zinc-blende CdTe", "formula": "CdTe", "defect": "Ni on a site of Cd", "symbol": "Ni_Cd", "method": "Plane-wave PAW DFT in our DFT code, in a supercell of 256 sites with one k-point away from Γ, Gaussian smearing of 0.01 eV and no symmetry, at 0 K and without vibrations, dispersion or spin–orbit coupling. Each charge starts from its own lowest site, structure and spin, which a search of many sites, rebonded shapes and random moves had found in r²SCAN and HSE06, without strain. HSE06 relaxed the atoms to 0.005 eV/Å without strain, and to 0.01 at each strain of the series. DD-r²SCAN and r²SCAN each moved the atoms again, without strain. Each method has its own lattice and elastic constants, and its cutoff's middle is 390 eV in HSE06, 570 eV in DD-r²SCAN and 570 eV in r²SCAN. DD-r²SCAN is a dielectric-dependent global hybrid on r²SCAN, whose 13.3% of exact exchange is the inverse of r²SCAN's optical permittivity. Each relaxed cell was searched for lower electronic states, with an open shell's net spin held. A strained one starts from the unstrained structure and magnetic order, so another form may come lower under strain. Dipoles come from the stress less the perfect supercell's, averaged over the defect's own symmetry. Charged formation energies have Kumagai and Oba's correction, with r²SCAN's static permittivity and its slope in the strain. Their dipoles take the band edge's own slope, in place of the program's estimated offset.", "known_error": "Against measurements, and as a share of their mean size, HSE06 missed the volumes of 12 dopants in Si, Ge, GaAs and diamond by 20% on average, the pressure shifts of 16 levels in Si, Ge, GaAs and InP by 19%, and the traceless dipoles of 6 defects in Si and diamond by 26%, with every clear sign right. Most of those levels' shifts are largely the band's own. No other host was checked, and so no oxide or nitride.", "definitions": "Strain and stress are positive in tension. The conventional cell's a lies along x and its b in the plane of x and y, and tensors are listed as xx, yy, zz, yz, xz and xy. The elastic dipole is minus the formation energy's slope in the strain, with the atoms' chemical potentials fixed. The relaxation volume is that energy's slope in the pressure, where 1 Å³ is 6.24 meV/GPa. It's the crystal's change of volume at a fixed number of sites. An atom's listed neighbours are only its nearest, and may leave out bonds that are over about a tenth longer. A charged defect's values depend on where its electrons go, and have the Fermi level tied to the valence band's top unless they name the conduction band. Where a strain splits either edge, dipoles and slopes take its mean, while the series takes the highest valence state and the lowest conduction one. Under biaxial strain the crystal is a film on the named plane with a free face, and under uniaxial stress a bar along the named direction with free sides, both by linear elasticity. Slopes are for the printed orientation under each equivalent plane or direction. The series takes at each sign the one that lowers the energy most, as if the defect could turn. Each charge is oriented and turned by itself, so the difference of two charges' printed slopes needn't be a level's.", "notes": [], "host_crystal": {"space_group": "F-43m", "a_b_c_Å": {"HSE06": [6.564, 6.564, 6.564], "DD-r²SCAN": [6.542, 6.542, 6.542], "r²SCAN": [6.557, 6.557, 6.557]}, "volume_per_atom_Å3": {"HSE06": 35.35, "DD-r²SCAN": 34.99, "r²SCAN": 35.25}, "bulk_modulus_GPa": {"HSE06": 40, "DD-r²SCAN": 42, "r²SCAN": 40}, "elastic_constants_in_HSE06_GPa": {"C11": 52, "C12": 33, "C44": 20}, "band_gap_eV": {"HSE06": 1.5, "DD-r²SCAN": 1.83, "r²SCAN": 1.17}, "gap_under_pressure_meV_per_GPa": {"HSE06": 86.0, "DD-r²SCAN": 83.1, "r²SCAN": 79.6}, "dipole_to_add_per_unit_charge_for_the_conduction_band_in_HSE06_eV": [3.4, 3.4, 3.4, 0.0, 0.0, 0.0]}, "states": [{"charge": 0, "net_spin_μB": 2, "structure_in_HSE06": {"point_group_within_0.04_Å": "3m", "in_words": "One Ni has 4 Te at 2.65 to 2.66 Å, and lies on a site of Cd, which in the perfect crystal has 4 neighbours at a mean 2.84 Å. The largest moments, in μB, are 1.61 on Ni.", "nearest_atoms_Å": ["Ni 0.00 0.00 0.00", "Te 1.58 1.59 -1.42", "Te 1.59 -1.41 1.59", "Te -1.42 1.59 1.58", "Te -1.54 -1.53 -1.54"]}, "Bader_charges_and_volumes_in_HSE06": "Ni +0.61 e and 17.4 Å³; the perfect host's Cd +0.63 e and 24.9 Å³; the perfect host's Te -0.63 e and 45.7 Å³", "elastic_dipole_eV": {"HSE06": [-4.5, -4.5, -4.5, 0.7, 0.7, 0.7], "DD-r²SCAN": [-4.7, -4.7, -4.7, 0.7, 0.7, 0.7], "r²SCAN": [-5.4, -5.4, -5.4, 0.8, 0.8, 0.8]}, "relaxation_volume_Å3": {"HSE06": -18.1, "DD-r²SCAN": -18.1, "r²SCAN": -21.6}, "slopes_of_the_formation_energy": {"meV_per_%_of_biaxial_strain": {"(0 0 1), (0 1 0), (1 0 0)": {"HSE06": 31, "DD-r²SCAN": 31, "r²SCAN": 36}}, "meV_per_%_of_strain_under_uniaxial_stress": {"[1 1 0], [0 1 1], [1 0 1]": {"HSE06": 8, "DD-r²SCAN": 9, "r²SCAN": 10}, "[1 -1 0], [1 0 -1], [0 1 -1]": {"HSE06": 23, "DD-r²SCAN": 23, "r²SCAN": 26}}}}, {"charge": -1, "net_spin_μB": 1, "structure_in_HSE06": {"point_group_within_0.04_Å": "3m", "in_words": "One Ni has 4 Te at 2.62 to 2.67 Å, and lies on a site of Cd, which in the perfect crystal has 4 neighbours at a mean 2.84 Å. The largest moments, in μB, are 0.96 on Ni.", "nearest_atoms_Å": ["Ni 0.00 0.00 0.00", "Te -1.47 -1.60 -1.47", "Te 1.60 1.47 -1.47", "Te -1.47 1.47 1.60", "Te 1.54 -1.54 1.54"]}, "Bader_charges_and_volumes_in_HSE06": "Ni +0.29 e and 18.4 Å³", "elastic_dipole_eV": {"HSE06": [-5.7, -5.7, -5.7, 0.5, -0.5, 0.5], "DD-r²SCAN": [-6.2, -6.2, -6.2, 0.5, -0.5, 0.5], "r²SCAN": [-6.6, -6.6, -6.6, 0.7, -0.7, 0.7]}, "relaxation_volume_Å3": {"HSE06": -23.1, "DD-r²SCAN": -23.9, "r²SCAN": -26.0}, "relaxation_volume_with_the_Fermi_level_at_the_conduction_band_Å3": {"HSE06": -36.9, "DD-r²SCAN": -37.2, "r²SCAN": -38.8}, "slopes_of_the_formation_energy": {"meV_per_%_of_biaxial_strain": {"(0 0 1), (0 1 0), (1 0 0)": {"HSE06": 40, "DD-r²SCAN": 41, "r²SCAN": 43}}, "meV_per_%_of_strain_under_uniaxial_stress": {"[1 1 0], [1 0 -1], [0 1 1]": {"HSE06": 15, "DD-r²SCAN": 16, "r²SCAN": 15}, "[1 -1 0], [0 1 -1], [1 0 1]": {"HSE06": 24, "DD-r²SCAN": 26, "r²SCAN": 28}}}}], "levels": [{"transition": "(0/-1)", "above_the_valence_band_eV": {"HSE06": 1.11, "DD-r²SCAN": 1.39, "r²SCAN": 0.99}, "growth_of_its_distance_from_the_valence_band_meV_per_GPa": {"HSE06": -31, "DD-r²SCAN": -36, "r²SCAN": -28}, "growth_of_its_distance_from_the_conduction_band_meV_per_GPa": {"HSE06": 117, "DD-r²SCAN": 119, "r²SCAN": 107}}], "agreement_of_the_methods": "Each of the defect's volumes and slopes has 3 methods. Of the 11 that aren't close to zero, they agree on every sign, and their range is a median 12% of the largest size. They agree on the order of the charges' volumes. A repeat with r²SCAN in VASP gave no value of the relaxation volume of the charge 0. Its run didn't finish.", "series_in_HSE06": {"hydrostatic_pressure": {"volume_change_%": [-1.5, 0.0, 1.5], "pressure_GPa": [0.61, 0.0, -0.57], "band_gap_eV": [1.552, 1.501, 1.45], "charge_0": {"change_in_formation_energy_meV": [-69, 0, 65], "mean_distance_from_Ni_to_its_4_nearest_Te_Å": [2.64, 2.656, 2.672]}, "charge_-1": {"change_in_formation_energy_meV": [-88, 0, 83], "mean_distance_from_Ni_to_its_4_nearest_Te_Å": [2.619, 2.636, 2.654]}, "(0/-1)_above_the_valence_band_eV": [1.093, 1.113, 1.131]}, "biaxial_strain_on_(0 0 1)_unless_another_is_named": {"strain_%": [-2.0, -1.0, 0.0, 1.0, 2.0], "stress_GPa": [-0.88, -0.43, 0.0, 0.41, 0.79], "volume_change_per_unit_strain": 0.7, "band_gap_eV": [1.487, 1.497, 1.501, 1.427, 1.356], "rise_of_the_valence_top_beyond_its_mean_slope_meV": [56, 27, 0, 48, 92], "what_spin–orbit_coupling_would_add_to_that_rise_meV": [2, 1, 0, -23, -43], "charge_0": {"change_in_formation_energy_meV": [-74, -35, 0, 22, 42], "mean_distance_from_Ni_to_its_4_nearest_Te_Å": [2.64, 2.649, 2.656, 2.662, 2.669]}, "charge_-1": {"change_in_formation_energy_meV": [-140, -68, 0, -10, -26], "mean_distance_from_Ni_to_its_4_nearest_Te_Å": [2.621, 2.628, 2.636, 2.645, 2.651]}, "(0/-1)_above_the_valence_band_eV": [1.047, 1.08, 1.113, 1.081, 1.046]}, "uniaxial_stress_along_[1 1 0]_unless_another_is_named": {"strain_%": [-1.0, 0.0, 1.0], "stress_GPa": [-0.42, 0.0, 0.41], "volume_change_per_unit_strain": 0.35, "band_gap_eV": [1.472, 1.501, 1.464], "rise_of_the_valence_top_beyond_its_mean_slope_meV": [40, 0, 24], "what_spin–orbit_coupling_would_add_to_that_rise_meV": [-18, 0, -5], "charge_0": {"direction": ["[1 -1 0]", null, "[1 1 0]"], "change_in_formation_energy_meV": [-23, 0, 1], "mean_distance_from_Ni_to_its_4_nearest_Te_Å": [2.652, 2.656, 2.658]}, "charge_-1": {"direction": ["[1 -1 0]", null, "[1 1 0]"], "change_in_formation_energy_meV": [-65, 0, -8], "mean_distance_from_Ni_to_its_4_nearest_Te_Å": [2.632, 2.636, 2.64]}, "(0/-1)_above_the_valence_band_eV": [1.071, 1.113, 1.103]}}, "run_times": ["HSE06 relaxation and search for lower states of the perfect supercell, in our DFT code (256 atoms): 171 s on one H100.", "HSE06 relaxation and search for lower states, in our DFT code, 2 runs (256 atoms): 360 to 429 s each on one H100.", "HSE06 relaxations and searches for lower states under strain of the perfect supercell, in our DFT code, 4 runs (256 atoms): 313 to 651 s each on one H100.", "HSE06 relaxations and searches for lower states under strain, in our DFT code, 2 runs (256 atoms): 3,088 to 3,459 s each on one H100.", "DD-r²SCAN relaxation and search for lower states of the perfect supercell, in our DFT code (256 atoms): 334 s on one H200.", "DD-r²SCAN relaxation and search for lower states, in our DFT code, 2 runs (256 atoms): 757 to 764 s each on one H100.", "r²SCAN relaxation and search for lower states of the perfect supercell, in our DFT code (256 atoms): 602 s on 32 vCPUs (AMD EPYC).", "r²SCAN relaxation and search for lower states, in our DFT code, 2 runs (256 atoms): 2,484 to 3,336 s each on 32 vCPUs (Intel Xeon 6975P-C)."]}